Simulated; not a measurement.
{"formula": "SrAg3Ga3", "space_group": "R-3m", "property": "relaxed structure and formation energy", "method": {"name": "r²SCAN", "program": "dft", "known_error": "On alloys and other crystals with few anions or none in our tests, it missed measured formation enthalpies by 0.05 eV per atom and volumes by 1.5% on average. Its competing phases and elements may have used any of our builds. Put on one zero, their energies agreed within 0.13 meV per atom in nine of ten, but about one magnetic run in fifty ended in another state."}, "notes": ["A learned potential took the relaxation's first steps, and DFT finished it. No distortion of lower symmetry was looked for, except any that an order of spins or orbitals brings, so the crystal may be unstable against one.", "The hull is built from a list of measured and predicted phases of these elements, in the same method. Most of those were relaxed by a learned potential and then loosely by DFT, which in a few left the potential's cell as it was.", "In our tests the cohesive energies of 22 transition metals missed by 0.4 eV per atom on average, and a compound carries its elements' errors in proportion.", "The states at the Fermi level are averaged over about 0.1 eV.", "The formation energy is relative to fcc Sr (ferromagnetic in r²SCAN, unlike the real metal; the moments lower that metal by about 8 meV per Sr atom), fcc Ag and α-Ga.", "Our list of phases has no other structure of this formula, so none was compared."], "structure": {"cell": {"a": 7.449, "c": 17.879}, "sites": [["Sr", "6c", 0, 0, 0.1276], ["Ag", "18h", 0.1282, 0.8718, 0.6931], ["Ga", "18h", 0.1227, 0.8773, 0.4365]], "relaxed_in": "r²SCAN", "before_relaxation": {"source": "a calculated one from the Alexandria database", "space_group": "R-3m", "cell": {"a": 7.603, "c": 17.747}, "sites": [["Sr", "6c", 0, 0, 0.1263], ["Ag", "18h", 0.128, 0.872, 0.6931], ["Ga", "18h", 0.1247, 0.8753, 0.4366]]}}, "values": {"formation_energy_eV_per_atom": -0.21, "energy_above_hull_meV_per_atom": 95, "cohesive_energy_eV_per_atom": 2.91, "band_gap_eV": 0.0, "states_at_fermi_level_per_eV_per_atom": 0.24, "unenhanced_sommerfeld_coefficient_mJ_per_K2_per_mol_of_atoms": 0.58, "density_g_per_cm3": 7.19, "volume_Å3_per_atom": 20.46, "magnetic_order": "none", "dimensions_of_bonding": 3, "is_polar": false, "nearest_neighbours_Å": {"Ag–Ga": 2.74, "Sr–Ag": 3.21}, "neighbours": {"Sr": "6 Ag (3 at 3.21 and 3 at 3.61 Å) and 3 Ga at 3.28 Å", "Ag": "4 Ga (2 at 2.74 and 2 at 2.83 Å), 4 Ag (2 at 2.81 and 2 at 2.86 Å) and 2 Sr at 3.21 and 3.61 Å", "Ga": "4 Ag (2 at 2.74 and 2 at 2.83 Å), 4 Ga (2 at 2.74 and 2 at 2.77 Å) and 1 Sr at 3.28 Å"}, "lowest_mixture_of_other_formulas": [{"formula": "SrAgGa3", "space_group": "I-4m2", "share_of_atoms": 0.714, "formation_energy_eV_per_atom": -0.428, "structure_is_by_analogy": true}, {"formula": "Ag", "share_of_atoms": 0.286}], "energy_above_that_mixture_meV_per_atom": 95}, "notes_on_the_results": {"notes": ["No lower state came from starting with parallel spins.", "Its electrons could fill whole bands, but these overlap the next by at least 0.77 eV."]}, "run_times": {"relaxation_and_ground_state": ["The learned potential PET-MAD, first guess at the structure, which DFT may not use (14 atoms): 16 s on 4 vCPUs (AMD EPYC).", "r²SCAN single point, 5 runs (14 atoms): from 11 s (3×3×3 k-mesh, spin-polarised) to 36 s (7×7×7 k-mesh) on 4 vCPUs (Intel Xeon), summing to 1.9 min.", "r²SCAN relaxation, 2 runs (14 atoms, 5 steps): 15 s (5×5×5 k-mesh) and 20 s (7×7×7 k-mesh) on 16 vCPUs (Intel Xeon).", "r²SCAN single point with band energies (14 atoms, 196 k-points, bands at 101 k-points): 22 s on 16 vCPUs (Intel Xeon).", "Together these used 24 vCPU-minutes."]}}